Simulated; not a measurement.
{"formula": "CeMgTl", "space_group": "P-62m", "property": "relaxed structure and formation energy", "method": {"name": "r²SCAN", "program": "our DFT code", "known_error": "On alloys and other crystals with few anions or none in our tests, it missed measured formation enthalpies by 0.05 eV per atom and volumes by 1.5% on average."}, "notes": ["A learned potential took the relaxation's first steps, and DFT finished it. No distortion of lower symmetry was looked for, except any that an order of spins or orbitals brings, so the crystal may be unstable against one.", "The values with spin–orbit coupling rest on a further run, with no atom moved and the spins started along c. All the others leave it out. In our tests on six compounds, our DFT code and VASP differed by 0.01 eV per atom on average in the coupling's effect on the formation energy.", "The hull is built from a list of measured and predicted phases of these elements, in the same method. Most of those were relaxed by a learned potential and then loosely by DFT, which in a few left the potential's cell as it was.", "Without spin–orbit coupling, which lowers free atoms of Tl, Pb, Bi and Po, the cohesive energy is too high.", "A label such as Tl1 counts that element's sites, in the structure's order.", "The formation energy is relative to fcc Ce, hcp Mg and hcp Tl.", "Our list of phases has no other structure of this formula, so none was compared.", "r²SCAN leaves the 4f electron of trivalent Ce at the Fermi level, which can make an insulator a metal. A partly filled 4f shell has several states in r²SCAN, and a calculation can end in one that is up to 0.1 eV per atom above the lowest.", "r²SCAN can give a metal moments that are too large, or that the real one lacks, and can choose the wrong order.", "The moment on Ce is the spin alone, without the orbital moment, which opposes the spin and is usually larger."], "caution": "Some of these results are doubtful; see the notes after them.", "structure": {"cell": {"a": 7.777, "c": 4.794}, "sites": [["Ce", "3f", 0.4262, 0, 0], ["Mg", "3g", 0.7584, 0, 0.5], ["Tl", "1a", 0, 0, 0], ["Tl", "2d", "1/3", "2/3", 0.5]], "relaxed_in": "r²SCAN", "before_relaxation": {"source": "a measured one from the Crystallography Open Database", "space_group": "P-62m", "cell": {"a": 7.741, "c": 4.737}, "sites": [["Ce", "3f", 0.4243, 0, 0], ["Mg", "3g", 0.7561, 0, 0.5], ["Tl", "1a", 0, 0, 0], ["Tl", "2d", "1/3", "2/3", 0.5]]}}, "values": {"formation_energy_eV_per_atom": -0.41, "energy_above_hull_meV_per_atom": 0, "cohesive_energy_eV_per_atom": 3.0, "band_gap_eV": 0.0, "states_at_fermi_level_per_eV_per_atom": 0.06, "unenhanced_sommerfeld_coefficient_mJ_per_K2_per_mol_of_atoms": 0.15, "density_g_per_cm3": 7.32, "volume_Å3_per_atom": 27.9, "magnetic_order": "antiferromagnetic", "kind_of_order_is_decided_in_this_method": true, "net_moment_μB_per_formula_unit": 0.0, "formation_energy_with_spin_orbit_eV_per_atom": -0.452, "band_gap_with_spin_orbit_eV": 0.0, "states_at_fermi_level_with_spin_orbit_per_eV_per_atom": 0.09, "dimensions_of_bonding": 3, "is_polar": false, "nearest_neighbours_Å": {"Mg–Tl": 3.01, "Ce–Tl": 3.31}, "neighbours": {"Ce": "5 Tl (1 at 3.31 and 4 at 3.33 Å), 6 Mg (2 at 3.52 and 4 at 3.75 Å) and 4 Ce at 4.01 Å", "Mg": "4 Tl (2 at 3.01 and 2 at 3.05 Å), 2 Mg at 3.25 Å and 6 Ce (2 at 3.52 and 4 at 3.75 Å)", "Tl1": "6 Mg at 3.05 Å and 3 Ce at 3.31 Å", "Tl2": "3 Mg at 3.01 Å and 6 Ce at 3.33 Å"}, "lowest_mixture_of_other_formulas": [{"formula": "Ce3Mg7Tl4", "space_group": "C2/m", "share_of_atoms": 0.667, "formation_energy_eV_per_atom": -0.282, "structure_is_from": "Alexandria"}, {"formula": "CeTl", "space_group": "P4/mmm", "share_of_atoms": 0.191, "formation_energy_eV_per_atom": -0.43, "structure_is_from": "the Materials Project"}, {"formula": "Ce2Tl", "space_group": "P6_3/mmc", "share_of_atoms": 0.143, "formation_energy_eV_per_atom": -0.331, "structure_is_by_analogy": true}], "energy_above_that_mixture_meV_per_atom": -93}, "measured": ["Measured at an unlisted temperature: a = 7.741 Å and c = 4.737 Å (Zeitschrift für Naturforschung B 60, 265, 2005; COD 7222793). The relaxed volume is 2.1% larger. In the measured cell, the relaxed fractional coordinates put every atom within 0.02 Å of its measured place.", "Measured: volume 27.32 Å³/atom (diffraction)."], "notes_on_the_results": {"notes": ["The states at the Fermi level are averaged over about 0.1 eV. Its bands overlap so little that this average may be what gives it most of them, so they and the Sommerfeld coefficient are only rough.", "The relaxed crystal is itself among the listed phases, one from the Materials Project, and the Materials Project or the COD lists a sample in its space group.", "It has no gap, as the valence and conduction bands overlap, by at least 0.05 eV.", "With spin–orbit coupling it has no gap, as the valence and conduction bands overlap by at least 0.08 eV. Without it there is none, as they overlap by at least 0.05 eV. The two overlaps come from different k-points, so a change in them needn't all be the coupling's."]}, "run_times": {"relaxation_and_ground_state": ["Our DFT code, r²SCAN single point, 5 runs (9 atoms): from 84 s to 23 min (both of those: 200 k-points, spin-polarised, light settings) on 4 vCPUs, summing to 29 min.", "Our DFT code, r²SCAN single point, 9 runs (spin-polarised): from 31 s (18 atoms, 100 k-points, light settings) to 11 min (18 atoms, 144 k-points, light settings) on 16 vCPUs (AMD EPYC), summing to 25 min.", "Our DFT code, r²SCAN single point (36 atoms, 72 k-points, spin-polarised, light settings): 28 min on 32 vCPUs (AMD EPYC).", "Our DFT code, r²SCAN relaxation, 4 runs (spin-polarised): from 2.0 min (9 atoms, 200 k-points, 5 steps) to 3.3 min (18 atoms, 294 k-points, 4 steps) on 16 vCPUs (AMD EPYC), summing to 10 min.", "Our DFT code, r²SCAN single point, with its SCF unconverged (36 atoms, 72 k-points, spin-polarised, light settings): 14 min on 16 vCPUs (AMD EPYC).", "Our DFT code, r²SCAN single point with band energies, 4 runs (18 atoms, 294 k-points, spin-polarised): from 1.9 min (bands at 22 k-points) to 3.7 min (bands at 151 k-points) on 16 vCPUs (AMD EPYC), summing to 10 min.", "Our DFT code, r²SCAN single point with density of states (18 atoms, 48 k-points, 384-point k-mesh for the density of states, spin-polarised): 43 s on 16 vCPUs (AMD EPYC).", "Our DFT code, r²SCAN+SOC single point with density of states (18 atoms, 48 k-points, 384-point k-mesh for the density of states): 7.4 min on 16 vCPUs (AMD EPYC).", "Our DFT code, r²SCAN+SOC single point with band energies (18 atoms, 48 k-points, bands at 10 k-points): 5.8 min on 16 vCPUs (AMD EPYC).", "Together these used 36 vCPU-hours."]}}